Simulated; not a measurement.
{"formula": "InGaSnO5", "space_group": "P2/m", "property": "large polarons", "method": {"name": "r²SCAN, by Fröhlich's model and Feynman's solution of it, from the band masses, the Born charges and the vibrations at Γ", "program": "dft", "known_error": "In our tests on six simple semiconductors and halides, the electrons' coupling lay within 20% of the value that follows from measurements in five (listed by Devreese, arXiv:cond-mat/0004497) and was half of it in CuCl (whose measured phonon we took from memory), and holes, edges of d or f bands and compounds of Pb, Bi or Po weren't tested."}, "notes": ["Spin–orbit coupling is left out. Where an edge is made of the levels of In or Sn, other than s levels, it can change that carrier's mass severalfold, and the other values change with the mass.", "Masses are in electron masses, at the polar phonons' energy from each band edge, and α is the Fröhlich coupling. The model leaves out short-range forces, which can trap a carrier whatever its α.", "Here k is in the reciprocal vectors of the cell that is given.", "The remaining notes are on the crystal's structure and ground state.", "The gap of an oxide of Zn, Cd, In or tetravalent Sn in r²SCAN is often half the real one."], "values": {"electron_frohlich_coupling": 1.2, "electron_polaron_binding_meV": 80, "electron_polaron_mass_m_e": 0.32, "hole_frohlich_coupling": null, "hole_polaron_binding_meV": null, "hole_polaron_mass_m_e": null, "mean_longitudinal_polar_phonon_meV": 65}, "structure": {"cell": {"a": 10.911, "b": 3.216, "c": 11.845, "beta": 99.16}, "sites": [["In", "2m", 0.3819, 0, 0.3299], ["In", "2n", 0.3031, 0.5, 0.0766], ["Ga", "2m", 0.4008, 0, 0.8483], ["Ga", "2n", 0.0853, 0.5, 0.2645], ["Sn", "1a", 0, 0, 0], ["Sn", "1c", 0, 0, 0.5], ["Sn", "2n", 0.3095, 0.5, 0.5926], ["O", "2m", 0.0482, 0, 0.334], ["O", "2m", 0.1852, 0, 0.0271], ["O", "2m", 0.3012, 0, 0.706], ["O", "2m", 0.3091, 0, 0.4845], ["O", "2m", 0.4273, 0, 0.1503], ["O", "2n", 0.0035, 0.5, 0.1156], ["O", "2n", 0.1156, 0.5, 0.548], ["O", "2n", 0.2538, 0.5, 0.2567], ["O", "2n", 0.3721, 0.5, 0.9164], ["O", "2n", 0.4953, 0.5, 0.636]], "relaxed_in": "r²SCAN", "starting_structure": "a calculated one from the Materials Project"}, "ground_state": {"method": "r²SCAN", "program": "dft", "energy_above_hull_meV_per_atom": 15, "magnetic_order": "none"}, "notes_on_the_results": {"notes": ["ε∞ is 3.80 and ε₀ is 9.77, and 1/ε∞ − 1/ε₀, as a mean over directions, is 0.161. The longitudinal polar modes that screen most lie between 32 and 93 meV.", "Electrons, at Γ: the conductivity mass is 0.26, and α uses ⟨√m⟩² = 0.25. Summed over the polar modes, α is 1.20, and with a mean phonon of 65 meV the length √(ħ/2mω) is 15.2 Å. The polaron is bound by 79.7 meV, and its mass is 0.32.", "Holes, at Γ: the conductivity mass is 13, and α uses ⟨√m⟩² = 13. Summed over the polar modes, α is 8.45, and with a mean phonon of 65 meV the length √(ħ/2mω) is 2.2 Å. The polaron is bound by 684 meV, and its mass is 770. With the band's anisotropy, the coupling adds to the polaron's mass, to first order, as α = 10.51 would in a round band. By direction and band, the masses run from about 3.7 to 52 or more, so one mass stands for them only roughly. The polaron's binding and mass are unsure, since so strongly coupled a carrier may well trap itself and hop, which a large polaron's model doesn't describe. Many carriers would lie further from the edge than the band was followed, so the conductivity mass and the polaron's mass are rough. None of these numbers for the holes counts as a value, since in some directions their band turns back short of the energy at which its mass is fitted, so that the fitted masses jump from one direction to the next, and since in r²SCAN another valley at a point near k = (0.25, 0.13, −0.09), or a flat stretch of the band, lies within 0.05 eV of their edge, and the model leaves that out.", "Each band within 0.12 eV of an edge is calculated out to 0.4 Å⁻¹ from it, and interpolated smoothly between the calculated directions. The conductivity mass is from the carriers' mean squared speed in those bands, by Boltzmann's weights. Their kT is set to two fifths of the phonons' energy, so that a parabolic band's current would be carried at that energy.", "For the coupling and the range of masses, a band is taken as a parabola in each direction, which understates α and the polaron's mass where it flattens further out. Where it doesn't reach the phonons' energy, the parabola is fitted where it comes nearest to that, and is rough. In the coupling, a split-off band counts by its Boltzmann factor at 300 K, or is left out if it's over 0.04 eV away and flat in some direction. A polaron's mass is the conductivity mass times the factor that Feynman's whole solution gives for the ellipsoid that best fits its band."]}, "run_times": {"this_property": ["r²SCAN DFPT Γ-point phonons, permittivity and Born charges with their ground state (32 atoms, 42 k-points, further k-points of its own for the field's response): 4.5 min on 16 vCPUs (AMD EPYC).", "r²SCAN single point with band energies, 3 runs (32 atoms, 24 k-points): from 12 s (bands at 15 k-points) to 27 s (bands at 105 k-points) on 16 vCPUs (Intel Xeon), summing to 52 s.", "Together these used 86 vCPU-minutes."]}}